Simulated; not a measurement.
{"formula": "Y2ScSi2", "space_group": "P4/mbm", "property": "relaxed structure and formation energy", "method": {"name": "r²SCAN", "program": "dft", "known_error": "On alloys and other crystals with few anions or none in our tests, it missed measured formation enthalpies by 0.05 eV per atom and volumes by 1.5% on average. Its competing phases and elements may have used one too. Put on one zero, their energies agreed within 0.13 meV per atom in nine of ten, but about one magnetic run in fifty ended in another state."}, "notes": ["A learned potential took the relaxation's first steps, and DFT finished it. No distortion of lower symmetry was looked for, except any that an order of spins or orbitals brings, so the crystal may be unstable against one.", "The hull is built from a list of measured and predicted phases of these elements, in the same method. Most of those were relaxed by a learned potential and then loosely by DFT, which in a few left the potential's cell as it was.", "In our tests the cohesive energies of 22 transition metals missed by 0.4 eV per atom on average, and a compound carries its elements' errors in proportion.", "The states at the Fermi level are averaged over about 0.1 eV.", "Our list of phases has no other structure of this formula, so none was compared."], "caution": "Some of these results are doubtful; see the notes after them.", "values": {"formation_energy_eV_per_atom": -0.831, "energy_above_hull_meV_per_atom": 0, "cohesive_energy_eV_per_atom": 5.15, "band_gap_eV": 0.0, "states_at_fermi_level_per_eV_per_atom": 0.54, "unenhanced_sommerfeld_coefficient_mJ_per_K2_per_mol_of_atoms": 1.27, "density_g_per_cm3": 4.15, "volume_Å3_per_atom": 22.32, "magnetic_order": "ferromagnetic", "kind_of_order_is_decided_in_this_method": false, "net_moment_μB_per_formula_unit": 0.61, "dimensions_of_bonding": 3, "is_polar": false, "nearest_neighbours_Å": {"Si–Si": 2.47, "Sc–Si": 2.89, "Y–Si": 2.98}, "neighbours": {"Y": "6 Si (2 at 2.98 and 4 at 3.05 Å), 4 Sc at 3.41 Å and 1 Y at 3.61 Å", "Sc": "4 Si at 2.89 Å and 8 Y at 3.41 Å", "Si": "1 Si at 2.47 Å, 2 Sc at 2.89 Å and 6 Y (2 at 2.98 and 4 at 3.05 Å)"}, "lowest_mixture_of_other_formulas": [{"formula": "Y5Si3", "space_group": "P6_3/mcm", "share_of_atoms": 0.512, "formation_energy_eV_per_atom": -0.784, "structure_is_from": "the Materials Project"}, {"formula": "Y2Sc3Si4", "space_group": "P4_12_12", "share_of_atoms": 0.36, "formation_energy_eV_per_atom": -0.896, "structure_is_by_analogy": true}, {"formula": "Sc5Si3", "space_group": "P6_3/mcm", "share_of_atoms": 0.128, "formation_energy_eV_per_atom": -0.81, "structure_is_from": "the Materials Project"}], "energy_above_that_mixture_meV_per_atom": -3}, "structure": {"cell": {"a": 7.253, "c": 4.243}, "sites": [["Y", "4g", 0.176, 0.676, 0], ["Sc", "2b", 0, 0, 0.5], ["Si", "4h", 0.3797, 0.8797, 0.5]], "relaxed_in": "r²SCAN", "before_relaxation": {"source": "a calculated one from the Open Quantum Materials Database", "space_group": "P4/mbm", "cell": {"a": 7.242, "c": 4.234}, "sites": [["Y", "4g", 0.1762, 0.6762, 0], ["Sc", "2b", 0, 0, 0.5], ["Si", "4h", 0.3792, 0.8792, 0.5]]}}, "notes_on_the_results": {"notes": ["The formation energy is relative to hcp Y (ferromagnetic in r²SCAN, unlike the real metal; the moments lower it by about 40 meV per atom), hcp Sc (ferromagnetic in r²SCAN, unlike the real metal; the moments lower it by about 40 meV per atom) and diamond Si.", "The relaxed crystal is itself among the listed phases, one built by analogy with a form of Sm₂ScSi₂.", "The magnetic order is undecided, since a rougher run with opposed spins, which are slight within the atomic spheres, ended near or below parallel spins and wasn't followed up. DFT often gives a metal weak moments that the real one lacks, so this one's may not be real."]}, "run_times": {"relaxation_and_ground_state": ["The learned potential PET-MAD, first guess at the structure, which DFT may not use (10 atoms): 15 s on 4 vCPUs (Intel Xeon).", "r²SCAN single point, 5 runs (10 atoms): from 10 s (192 k-points, light settings) to 25 s (192 k-points, spin-polarised, light settings) on 4 vCPUs (AMD EPYC), summing to 89 s.", "r²SCAN single point, 6 runs (spin-polarised): from 14 s to 59 s (both of those: 20 atoms, 96 k-points, light settings) on 16 vCPUs (AMD EPYC), summing to 3.3 min.", "r²SCAN relaxation, 2 runs (10 atoms): 10 s (384 k-points, 3 steps) and 17 s (160 k-points, spin-polarised, 5 steps) on 16 vCPUs (AMD EPYC).", "r²SCAN single point (20 atoms, 96 k-points, spin-polarised, light settings): 19 s on 16 vCPUs (AMD EPYC).", "r²SCAN single point with band energies (10 atoms, 384 k-points, bands at 128 k-points, spin-polarised): 20 s on 16 vCPUs (AMD EPYC).", "Together these used 77 vCPU-minutes."]}}